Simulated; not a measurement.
{"formula": "Ti2CrCoRh2Al2", "space_group": "P-4m2", "property": "Bader charges", "method": {"name": "r²SCAN, with Bader's analysis of the density", "program": "our DFT code", "known_error": "In our tests on over 100 crystals, our DFT code's and VASP's mean charges of an element differed by 0.01 e in the median, and by about 0.3 e at most, in perchlorates, where our DFT code's match a calculation with all the electrons."}, "notes": ["Sites are numbered by element in the order of the structure's list, and are given only where an element's atoms differ by 0.05 e or more.", "A Bader charge is not an oxidation state: in a salt it's usually smaller, and in an alloy it also counts how the atoms share the space.", "Our own script averages the atoms' charges, and gives any maximum of the density on a bond between two like atoms of a non-metal or metalloid to those atoms.", "Electrons between the atoms, as in an electride, count as an atom's unless the density has a maximum there.", "The remaining notes are on the crystal's structure and ground state.", "r²SCAN puts the magnetic metals Cr, Fe and Co too low in energy beside many of their compounds, so one that has been made can seem unstable, most of all where that element is among its competing phases.", "r²SCAN can give a metal moments that are too large, or that the real one lacks, and can choose the wrong order."], "structure": {"cell": {"a": 4.255, "c": 6.069}, "sites": [["Ti", "2g", 0, 0.5, 0.2559], ["Cr", "1a", 0, 0, 0], ["Co", "1c", 0.5, 0.5, 0.5], ["Rh", "1b", 0.5, 0.5, 0], ["Rh", "1d", 0, 0, 0.5], ["Al", "2g", 0, 0.5, 0.7402]], "relaxed_in": "r²SCAN", "starting_structure": "a calculated one from the Open Quantum Materials Database"}, "values": {"mean_charges_e": {"Ti": 1.39, "Cr": -0.02, "Co": -0.86, "Rh": -2.47, "Al": 1.52}, "charges_of_unlike_sites_e": {"Rh1": -2.41, "Rh2": -2.54}, "mean_basin_volumes_Å3": {"Ti": 9.4, "Cr": 13.9, "Co": 15.2, "Rh": 23.5, "Al": 7.4}}, "ground_state": {"method": "r²SCAN", "program": "our DFT code", "energy_above_hull_meV_per_atom": 10, "magnetic_order": "ferrimagnetic"}, "run_times": {"this_property": ["Our DFT code, r²SCAN single point with Bader charges (8 atoms, 768 k-points, spin-polarised): 1.9 min on 4 vCPUs (AMD EPYC)."]}}